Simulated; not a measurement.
{"formula": "Gd5O4(SeO3)2Br3", "space_group": "C2/m", "property": "lattice thermal conductivity", "of": {"temperature_K": 600}, "method": {"name": "the phonons' Boltzmann equation with three-phonon, four-phonon and isotope scattering but none by spins, and wave-like tunnelling between branches, on forces from r²SCAN", "program": "The DFT code, phono3py 4.13 and FourPhonon 1.3, with our own scripts for the force constants", "known_error": "In our tests near 300 K, some in PBEsol, crystals that were too anharmonic for this method or had imaginary modes came out at 0.3 to 4 times the measured value."}, "notes": ["The crystal is taken as perfectly ordered, and any mixing of its elements on one kind of site, as in a solid solution, would usually lower the conductivity, and greatly if their masses differ widely.", "The forces are those of the antiferromagnetic state that was calculated, at 0 K. Heat that the spins carry is left out, and so is their scattering of phonons. That scattering would lower the lattice's part, above all where the spins are disordered. In our test at 300 K, MnF₂, MnO and MnTe, and NiO and Fe₂O₃ with a U, came out at 0.7 to 1.4 times their measured conductivities, but Cr₂O₃ at 3.4 times.", "An element's sites are numbered in the order in which the structure lists them.", "Wavevectors q are in the reciprocal axes of the conventional cell.", "The remaining notes are on the crystal's structure and ground state.", "The gap in r²SCAN is typically 20 to 30% too narrow, by our tests.", "r²SCAN can choose the wrong magnetic order, or give one to a crystal that really has none."], "caution": "Some of these results are doubtful; see the notes after them.", "values": {"conductivity_W_per_m_K": null}, "structure": {"cell": {"a": 12.444, "b": 5.506, "c": 10.126, "beta": 91.77}, "sites": [["Gd", "2a", 0, 0, 0], ["Gd", "4i", 0.2912, 0, 0.1014], ["Gd", "4i", 0.3925, 0, 0.7696], ["Se", "4i", 0.0835, 0, 0.6958], ["Br", "2d", 0, 0.5, 0.5], ["Br", "4i", 0.1796, 0, 0.3623], ["O", "4i", 0.2136, 0, 0.7403], ["O", "8j", 0.0466, 0.2363, 0.7998], ["O", "8j", 0.1463, 0.2533, 0.0579]], "relaxed_in": "r²SCAN", "starting_structure": "a calculated one from the Open Quantum Materials Database"}, "ground_state": {"method": "r²SCAN", "program": "dft", "energy_above_hull_meV_per_atom": 0, "magnetic_order": "antiferromagnetic", "kind_of_order_is_decided_in_this_method": false}, "notes_on_the_results": {"notes": ["The conductivity isn't settled, since at 600 K the calculated widths of its phonons are on average 16.0% of their frequencies, counting none as over 100%, and we trust this perturbation theory only up to 8%. Without four-phonon scattering, whose calculated rates are unsure once they are so high, the mean width would be 8.6%. The fitted force constants give no imaginary phonon.", "The solution itself came to 0.76 W/(m K), as a mean over directions. That and the figures below may be far off, and count as no values. In our tests, crystals that were too anharmonic mostly came out at 0.4 to 0.9 times their measured conductivities, but CuI at 4 times. The force constants were fitted to the forces in 36 randomly displaced supercells, with Born charges found by perturbation theory with PBEsol, on the crystal as relaxed in that.", "By direction, the solution came to 0.83 W/(m K) along a, 1.00 along b and 0.44 along c, and its principal values are 0.40, 0.86 and 1.00. The lowest lies 16° from the normal to a and b.", "The heat capacity is 2.26 MJ/(m³ K). In displacements as large as classical thermal motion's, the cubic forces are 21% of the harmonic ones. The strongest bonds set that figure, which says little of a loosely held atom. Over all the modes, most of which carry little heat, the phonons' widths are on average 16.0% of their frequencies, and would be 8.6% without four-phonon scattering. Four-phonon collisions make 34% of the scattering of those that carry the heat.", "Half of the heat is carried by phonons below 62 cm⁻¹, and nine tenths below 524, in a spectrum that reaches 915 and whose widest gap runs from 737 to 879. Half is carried by free paths of over 0.76 nm, in modes that hold 2.4% of the heat capacity. Half is carried by phonons that are faster than 1.9 km/s, and half by those that live longer than 0.51 ps. These medians follow whichever modes still carry the heat, so more scattering can raise them. Those figures are of the mean over directions. In the worst one, half of the heat is carried by modes that hold 0.08% of the heat capacity, and the carriers' velocities have a median component that way of 1.3 km/s, and their lifetimes a median of 3.9 ps. In the best, those are 3.3%, 1.8 km/s and 0.25 ps.", "By frequency, in steps of 100 cm⁻¹ from zero, the shares of the heat are 59, 9, 3, 10, 7, 6 and 5%, with 2% above 700. By branch, counted from the lowest at each wavevector, the first 6 carry 16, 13, 13, 5, 4 and 3%, and the other 54 together 47%.", "These are the 8 modes with the largest shares of the heat on this mesh of 270 wavevectors, each with its number of equivalent wavevectors, its frequency, speed and lifetime, and their joint share: branch 3 at q = (0, 0, 1/5), ×2, 24 cm⁻¹, 3.5 km/s, 8.1 ps, 5.0%; branch 3 at q = (0, 1/9, 0), ×2, 31 cm⁻¹, 4.2 km/s, 3.5 ps, 3.2%; branch 1 at q = (1/3, 0, 0), ×2, 17 cm⁻¹, 2.3 km/s, 7.1 ps, 2.8%; branch 2 at q = (1/3, 0, 0), ×2, 23 cm⁻¹, 2.6 km/s, 5.0 ps, 2.5%; branch 1 at q = (0, 1/9, 1/5), ×4, 18 cm⁻¹, 2.1 km/s, 5.8 ps, 2.3%; branch 3 at q = (0, 1/9, 1/5), ×4, 35 cm⁻¹, 3.9 km/s, 1.6 ps, 2.3%; branch 2 at q = (0, 1/9, 1/5), ×4, 23 cm⁻¹, 2.3 km/s, 4.4 ps, 2.1%; branch 2 at q = (0, 0, 1/5), ×2, 11 cm⁻¹, 1.7 km/s, 13 ps, 1.9%. The modes nearest Γ also stand for the longer waves that the mesh misses, so their shares, and those of the lowest frequencies, depend on the mesh. The four-phonon rates are sampled at random, so the lifetime and share of a mode that is scattered mostly that way can be far off.", "It would be 32% higher without four-phonon scattering, the same with one isotope of each element, and the same by relaxation times, which treat every collision as resisting the flow. Tunnelling between modes gives 64% of it, or 0.48 W/(m K), which is left out of the shares of the heat above. Our own correction for the longest sound waves, which phono3py's mesh samples poorly, gives 4% of the conductivity. In grains of 100 nm, whose walls scatter every phonon, it is 0.74 W/(m K), or 97% as much. That includes 0.48 W/(m K) of tunnelling, which was calculated again with the walls' scattering added to the modes' widths. Of the heat in those grains, tunnelling aside, half is carried below 71 cm⁻¹ and nine tenths below 533, and the lowest three branches carry 39%. With tunnelling, the conductivity within such a grain is 0.82 W/(m K) along a, 0.99 along b and 0.42 along c. Tunnelling isn't calculated again for the mean values without four-phonon scattering and with one isotope of each element, but is held at 0.48 W/(m K).", "By the fitted force constants, the lowest optical mode at Γ is 39 cm⁻¹, moving the atoms mostly along b, with 36% of its kinetic energy on Gd (33% on Gd2), 35% on Br (30% on Br2) and 24% on O (17% on O1); and the lowest mode of the waves that double the cell, at q = (0, 0, 1/2), is 15 cm⁻¹, moving the atoms mostly along a, with 66% of its kinetic energy on Gd (28% on Gd2 and 25% on Gd3), 13% on O and 12% on Se. Under 40 cm⁻¹ the fit can be off by tens of cm⁻¹, and can hide a weak instability. A mode can be low because its atoms are heavy, so these shares needn't show which atom is held most loosely.", "At 600 K its phonons are strongly damped. Heat then also shifts their frequencies, which is left out, and can change the value by a third or more.", "A separate calculation of its harmonic spectrum, by frozen waves, found no imaginary mode at its own wavevectors.", "The remaining notes are on the crystal's structure and ground state.", "The magnetic order is undecided, since the lowest states are too close to rank with confidence."]}, "run_times": {"this_property": ["Drawing of randomly displaced supercells: 2 s on 4 vCPUs (AMD EPYC).", "r²SCAN single point, 40 runs (spin-polarised): from 28 s (120 atoms, 1 k-point) to 3.4 min (200 atoms, 3 k-points) on 16 vCPUs (AMD EPYC), summing to 50 min.", "PBEsol single point, 2 runs (40 atoms, spin-polarised): 11 s (16 k-points) and 32 s (60 k-points) on 16 vCPUs (AMD EPYC).", "PBEsol relaxation (40 atoms, 16 k-points, spin-polarised, 8 steps): 25 s on 16 vCPUs (AMD EPYC).", "PBEsol single point with band energies, 2 runs (40 atoms, 60 k-points, spin-polarised): 38 s (bands at 26 k-points) and 57 s (bands at 44 k-points) on 16 vCPUs (AMD EPYC).", "PBEsol DFPT permittivity and Born charges with their ground state (40 atoms, 36 k-points, further k-points of its own for the field's response, spin-polarised): 2.8 min on 16 vCPUs (AMD EPYC).", "phono3py and FourPhonon, phonon Boltzmann transport with three-phonon scattering and randomly sampled four-phonon processes, after a fit of force constants to given forces (20 atoms, 270 three-phonon q-points): 3.8 min on 16 vCPUs (AMD EPYC).", "Together these used 16 vCPU-hours."]}}